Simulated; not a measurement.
{"material": "Bi(0001) on TiO₂(110) (brookite structure)", "family": "metal films on oxides and halides", "design": {"metal": "Bi(0001)", "substrate": "brookite-TiO2(110)"}, "interface": "Bi(0001) on TiO₂(110) (brookite structure)", "metal_structure": "α-arsenic", "model": "A clean film on a clean face, at 0 K. It is strained to a common cell with at least six of its atoms to a layer, and never to a smaller one or a multiple of that, even where the two lattices match, so it usually meets the face at many different sites. The work of adhesion is the work to part them, or twice the metal's surface energy if that is less. The contact angle follows from it by the Young–Dupré equation.", "method": "r²SCAN+rVV10 with PAW at 450 eV, in the DFT code. The learned potential PET-MAD searched for the face's reconstruction and the film's placing, and DFT relaxed the lowest that it found, with the ceramic's lower half held and the film's outer layers rigid. There is no dipole correction. Each material's crystal and surface energy, and an insulator's band edges, were calculated once beforehand, and aren't among this design's timed runs.", "check_against_measurements": {"summary": "The work of adhesion was compared with published wetting, mostly read at second hand (Harding 1970, Ogino 1973, Li 1992, Gladkikh 2015, and others). Nearly all is of liquid drops, whose works were divided by 0.78, the median ratio of the liquids' measured tensions to the calculated surface energies. On 46 pairs, changes were 0.73 J/m² off, against 0.84 for predicting none, but changes of substrate alone were no better than predicting none, and Fe, Co and Ni on silica came out about 1 J/m² too low. So the least change is supported only for a change of metal. A single contact angle, fitted to all pairs, does better, at 0.60. Pairs that reacted in the laboratory were left out, though some are allowed here, such as Ti on MgO. The angle was not scored, and the height and the barrier are unchecked. Three pairs that were found later, on Y₂O₃ and BaTiO₃, were missed by 0.4 to 0.6 J/m², and leave those figures nearly as they are. Only 16 of the listed crystals were compared, so the rest are unchecked, as are films of Sb, Bi and compounds.", "properties": {"work of adhesion": {"bar": "missed, with an error in a change of 0.73 J/m² where at most 0.45 was allowed, and 73% of signs right where 80% were needed", "least_change_taken_as_resolved": "0.8 J/m²"}}, "failed": {"a work of adhesion's change between two substrates": "an error in a change of 0.68 J/m², against a bar of 0.45 and 0.60 for predicting no change"}}, "known_limit": "The work to part is the strained film's, while the metal's surface energy is the unstrained one. The contact angle, the cap on the work of adhesion and any interface energy therefore mix the two, and may be biased where the strain changes the film's area by over 5%, as it does in this cell. The size of that bias wasn't calculated.", "warnings": ["To fit the cell, the film is strained by over 7% in one direction, far more than a thick film would hold. The work to part is that strained film's, while the metal's surface energy, which sets the contact angle and caps the work of adhesion, is the unstrained one.", "A barrier below about 1 eV may be no barrier at all, since r²SCAN's Fermi level stops near its own conduction edge, which lies up to 0.8 eV below HSE06's.", "There is no Hubbard U, and no spin unless the metal is a magnet, so electrons that pass to the oxide's cations are poorly described.", "There is no spin–orbit coupling, which weakens the bonds of metallic bismuth, and lowers the conduction edge of a compound of lead or bismuth."], "work_of_adhesion_J_per_m2": 0.37, "work_to_part_J_per_m2": 0.37, "work_to_part_before_sides_relax_J_per_m2": 0.41, "work_to_part_by_PET_MAD_J_per_m2": 0.23, "given_back_as_sides_relax_J_per_m2": {"film": 0.01, "ceramic": 0.02}, "contact_angle_degrees": 79, "metal_surface_energy_J_per_m2": 0.31, "ceramic_surface_energy_mean_of_both_faces_J_per_m2": 1.28, "first_layer_above_highest_ceramic_atom_angstrom": 2.39, "first_layer_to_nearest_ceramic_atom": {"Bi–Ti": {"least_angstrom": 3.23, "mean_angstrom": 3.7, "film_atoms": 7, "film_atoms_near_the_least": 3, "near_means_within_angstrom": 0.35}, "Bi–O": {"least_angstrom": 2.9, "mean_angstrom": 3.17, "film_atoms": 7, "film_atoms_near_the_least": 5, "near_means_within_angstrom": 0.35}}, "in_the_top_angstrom_of_a_cell_of_the_bare_face": "7 O and 2 Ti", "area_angstrom2": 114.3, "film_principal_strains": [0.014, -0.0898], "angle_as_laid_between_film_shortest_in_plane_bond_and_face_shortest_repeat_degrees": 21.1, "k_mesh": [3, 3, 1], "electron_barrier_with_HSE06_edges_eV": 0.47, "ceramic_HSE06_gap_on_its_mesh_eV": 3.87, "barrier_range_over_the_middle_atoms_eV": 1.28, "barrier_definition": "The bulk's HSE06 conduction edge, lined up on the electrostatic potential at the slab's middle atoms, less the slab's r²SCAN+rVV10 Fermi level. The range is the span of those atoms' line-ups. That span is between single sites of a thin, relaxed slab, and isn't the mean's error. In 173 test designs the innermost atoms alone moved the mean by at most about 0.25 eV.", "bulk_HSE06_and_r2SCAN_edges_seconds_on_16_CPUs": 169, "crystals": ["TiO₂ is indexed in Pbca, with a = 5.121 Å, b = 9.170 Å, c = 5.443 Å, as DFT relaxed it. It started from the Crystallography Open Database's entry 9009087, which PET-MAD relaxed first.", "Bi is indexed in R-3m, with a = 4.521 Å, c = 12.034 Å, as DFT relaxed it. It started from the Crystallography Open Database's entry 9009658, which PET-MAD relaxed first."], "structure_relaxed_by_PET_MAD": {"cell_angstrom": [[0.0, -10.887, 0.0], [10.503, -5.443, 0.0], [0.0, 0.0, 31.843]], "elements": ["Ti", "Ti", "O", "O", "O", "O", "O", "O", "Ti", "Ti", "O", "O", "O", "O", "Ti", "Ti", "O", "O", "O", "O", "O", "O", "Ti", "Ti", "Ti", "Ti", "O", "O", "O", "O", "O", "O", "Ti", "Ti", "O", "O", "O", "O", "Ti", "Ti", "O", "O", "O", "O", "O", "O", "Ti", "Ti", "Ti", "Ti", "O", "O", "O", "O", "O", "O", "Ti", "Ti", "O", "O", "O", "O", "Ti", "Ti", "O", "O", "O", "O", "O", "O", "Ti", "Ti", "Ti", "Ti", "O", "O", "O", "O", "O", "O", "Ti", "Ti", "O", "O", "O", "O", "Ti", "Ti", "O", "O", "O", "O", "O", "O", "Ti", "Ti", "Bi", "Bi", "Bi", "Bi", "Bi", "Bi", "Bi", "Bi", "Bi", "Bi", "Bi", "Bi", "Bi", "Bi", "Bi", "Bi", "Bi", "Bi", "Bi", "Bi", "Bi", "Bi", "Bi", "Bi", "Bi", "Bi", "Bi", "Bi", "Bi", "Bi", "Bi", "Bi", "Bi", "Bi", "Bi", "Bi", "Bi", "Bi", "Bi", "Bi", "Bi", "Bi"], "positions_angstrom": [[0.331, -2.508, 6.616], [0.331, -7.952, 6.616], [4.453, -8.912, 5.5], [4.453, -3.469, 5.5], [9.517, -7.165, 5.784], [9.517, -12.608, 5.784], [1.751, -6.573, 5.97], [1.751, -1.13, 5.97], [5.704, -10.09, 6.253], [5.704, -4.647, 6.253], [1.873, -9.022, 6.11], [1.873, -3.579, 6.11], [7.262, -5.685, 6.058], [7.262, -11.128, 6.058], [3.38, -7.703, 6.277], [3.38, -2.26, 6.277], [6.873, -8.641, 6.528], [6.873, -14.084, 6.528], [10.07, -9.893, 6.458], [10.07, -15.337, 6.458], [4.428, -6.177, 6.454], [4.428, -11.62, 6.454], [8.813, -5.804, 6.922], [8.813, -11.247, 6.922], [1.343, -10.578, 7.065], [1.343, -5.135, 7.065], [5.458, -9.988, 8.089], [5.458, -4.544, 8.089], [0.23, -6.454, 7.96], [0.23, -1.01, 7.96], [3.196, -7.663, 8.161], [3.196, -2.22, 8.161], [7.026, -8.562, 8.275], [7.026, -14.006, 8.275], [2.67, -10.378, 8.415], [2.67, -4.935, 8.415], [8.563, -7.458, 8.383], [8.563, -12.902, 8.383], [4.351, -5.982, 8.569], [4.351, -11.425, 8.569], [8.232, -10.222, 8.569], [8.232, -4.778, 8.569], [0.623, -8.88, 8.496], [0.623, -3.437, 8.496], [5.742, -7.26, 8.73], [5.742, -12.703, 8.73], [10.116, -7.649, 9.452], [10.116, -13.093, 9.452], [2.37, -8.681, 9.537], [2.37, -3.238, 9.537], [6.735, -9.074, 10.264], [6.737, -3.628, 10.268], [1.36, -7.463, 10.523], [1.362, -2.018, 10.519], [4.256, -6.122, 10.442], [4.262, -11.562, 10.442], [8.124, -10.338, 10.409], [8.134, -4.888, 10.414], [3.924, -8.886, 10.633], [3.915, -3.44, 10.644], [9.815, -5.964, 10.607], [9.812, -11.406, 10.61], [5.448, -7.769, 10.706], [5.449, -13.217, 10.712], [9.295, -8.683, 10.838], [9.3, -14.122, 10.855], [1.766, -9.903, 11.045], [1.757, -4.457, 11.055], [7.039, -6.338, 10.914], [7.032, -11.781, 10.919], [0.632, -5.769, 11.927], [0.645, -11.217, 11.921], [3.676, -10.539, 12.064], [3.668, -5.102, 12.077], [8.032, -10.131, 12.577], [8.038, -4.697, 12.578], [2.433, -6.445, 12.565], [2.448, -11.886, 12.562], [5.633, -7.701, 12.465], [5.618, -13.137, 12.47], [9.098, -8.636, 12.704], [9.098, -14.084, 12.732], [5.194, -10.672, 13.007], [5.204, -5.223, 12.989], [0.131, -7.322, 12.934], [0.144, -1.878, 12.92], [6.781, -6.256, 12.744], [6.774, -11.69, 12.75], [0.232, -9.776, 13.025], [0.211, -4.327, 13.036], [2.956, -9.166, 13.257], [2.94, -3.746, 13.28], [8.059, -7.405, 13.539], [8.026, -12.861, 13.538], [1.634, -8.411, 12.376], [1.65, -2.964, 12.381], [6.147, -7.201, 16.149], [7.644, -11.05, 16.192], [12.178, -11.857, 16.044], [9.165, -14.971, 16.168], [13.693, -15.789, 16.03], [10.672, -18.867, 16.176], [4.677, -14.183, 15.965], [14.158, -13.377, 17.752], [5.176, -11.834, 17.794], [9.739, -12.534, 17.778], [6.65, -15.629, 17.774], [11.255, -16.436, 17.792], [8.197, -8.63, 17.858], [12.786, -20.357, 17.743], [4.471, -5.213, 20.719], [5.971, -9.101, 20.719], [10.472, -9.879, 20.719], [7.471, -12.99, 20.719], [11.973, -13.767, 20.719], [8.972, -16.878, 20.719], [13.473, -17.655, 20.719], [6.471, -6.769, 22.332], [7.972, -10.657, 22.332], [12.473, -11.434, 22.332], [9.472, -14.545, 22.332], [13.973, -15.322, 22.332], [10.972, -18.433, 22.332], [4.971, -13.767, 22.332], [14.473, -12.99, 24.73], [5.471, -11.434, 24.73], [9.972, -12.212, 24.73], [6.971, -15.322, 24.73], [11.472, -16.1, 24.73], [8.472, -8.324, 24.73], [12.973, -19.988, 24.73], [4.471, -5.213, 26.343], [5.971, -9.101, 26.343], [10.472, -9.879, 26.343], [7.471, -12.99, 26.343], [11.973, -13.767, 26.343], [8.972, -16.878, 26.343], [13.473, -17.655, 26.343]]}, "structure_relaxed_by_DFT": {"cell_angstrom": [[0.0, -10.887, 0.0], [10.503, -5.443, 0.0], [0.0, 0.0, 31.843]], "elements": ["Ti", "Ti", "O", "O", "O", "O", "O", "O", "Ti", "Ti", "O", "O", "O", "O", "Ti", "Ti", "O", "O", "O", "O", "O", "O", "Ti", "Ti", "Ti", "Ti", "O", "O", "O", "O", "O", "O", "Ti", "Ti", "O", "O", "O", "O", "Ti", "Ti", "O", "O", "O", "O", "O", "O", "Ti", "Ti", "Ti", "Ti", "O", "O", "O", "O", "O", "O", "Ti", "Ti", "O", "O", "O", "O", "Ti", "Ti", "O", "O", "O", "O", "O", "O", "Ti", "Ti", "Ti", "Ti", "O", "O", "O", "O", "O", "O", "Ti", "Ti", "O", "O", "O", "O", "Ti", "Ti", "O", "O", "O", "O", "O", "O", "Ti", "Ti", "Bi", "Bi", "Bi", "Bi", "Bi", "Bi", "Bi", "Bi", "Bi", "Bi", "Bi", "Bi", "Bi", "Bi", "Bi", "Bi", "Bi", "Bi", "Bi", "Bi", "Bi", "Bi", "Bi", "Bi", "Bi", "Bi", "Bi", "Bi", "Bi", "Bi", "Bi", "Bi", "Bi", "Bi", "Bi", "Bi", "Bi", "Bi", "Bi", "Bi", "Bi", "Bi"], "positions_angstrom": [[0.331, -2.508, 6.616], [0.331, -7.952, 6.616], [4.453, -8.912, 5.5], [4.453, -3.469, 5.5], [9.517, -7.165, 5.784], [9.517, -12.608, 5.784], [1.751, -6.573, 5.97], [1.751, -1.13, 5.97], [5.704, -10.09, 6.253], [5.704, -4.647, 6.253], [1.873, -9.022, 6.11], [1.873, -3.579, 6.11], [7.262, -5.685, 6.058], [7.262, -11.128, 6.058], [3.38, -7.703, 6.277], [3.38, -2.26, 6.277], [6.873, -8.641, 6.528], [6.873, -14.084, 6.528], [10.07, -9.893, 6.458], [10.07, -15.337, 6.458], [4.428, -6.177, 6.454], [4.428, -11.62, 6.454], [8.813, -5.804, 6.922], [8.813, -11.247, 6.922], [1.343, -10.578, 7.065], [1.343, -5.135, 7.065], [5.458, -9.988, 8.089], [5.458, -4.544, 8.089], [0.23, -6.454, 7.96], [0.23, -1.01, 7.96], [3.196, -7.663, 8.161], [3.196, -2.22, 8.161], [7.026, -8.562, 8.275], [7.026, -14.006, 8.275], [2.67, -10.378, 8.415], [2.67, -4.935, 8.415], [8.563, -7.458, 8.383], [8.563, -12.902, 8.383], [4.351, -5.982, 8.569], [4.351, -11.425, 8.569], [8.232, -10.222, 8.569], [8.232, -4.778, 8.569], [0.623, -8.88, 8.496], [0.623, -3.437, 8.496], [5.742, -7.26, 8.73], [5.742, -12.703, 8.73], [10.116, -7.649, 9.452], [10.116, -13.093, 9.452], [2.37, -8.681, 9.537], [2.37, -3.238, 9.537], [6.754, -9.056, 10.267], [6.752, -3.608, 10.272], [1.36, -7.437, 10.504], [1.368, -1.987, 10.491], [4.261, -6.093, 10.428], [4.265, -11.536, 10.428], [8.134, -10.35, 10.42], [8.148, -4.885, 10.428], [3.941, -8.856, 10.604], [3.925, -3.408, 10.633], [9.808, -5.957, 10.577], [9.808, -11.398, 10.584], [5.479, -7.755, 10.721], [5.475, -13.2, 10.733], [9.312, -8.679, 10.828], [9.327, -14.128, 10.85], [1.782, -9.888, 11.007], [1.762, -4.434, 11.028], [7.022, -6.318, 10.914], [7.008, -11.762, 10.916], [0.647, -5.761, 11.905], [0.663, -11.206, 11.881], [3.686, -10.513, 12.031], [3.679, -5.079, 12.045], [8.056, -10.137, 12.532], [8.043, -4.7, 12.557], [2.427, -6.418, 12.54], [2.451, -11.868, 12.541], [5.625, -7.684, 12.479], [5.604, -13.11, 12.492], [9.124, -8.636, 12.708], [9.106, -14.083, 12.783], [5.2, -10.624, 12.975], [5.209, -5.183, 12.96], [0.12, -7.309, 12.907], [0.142, -1.867, 12.864], [6.782, -6.228, 12.762], [6.773, -11.647, 12.769], [0.282, -9.779, 12.994], [0.249, -4.324, 13.021], [2.98, -9.124, 13.191], [2.967, -3.718, 13.239], [8.079, -7.398, 13.482], [8.016, -12.845, 13.493], [1.631, -8.39, 12.342], [1.667, -2.932, 12.354], [6.102, -7.062, 15.943], [7.602, -10.855, 15.972], [12.153, -11.684, 15.795], [9.164, -14.84, 15.927], [13.686, -15.644, 15.876], [10.641, -18.716, 15.998], [4.633, -13.984, 15.668], [14.111, -13.194, 17.553], [5.171, -11.709, 17.599], [9.713, -12.368, 17.515], [6.601, -15.434, 17.485], [11.231, -16.276, 17.603], [8.157, -8.464, 17.667], [12.796, -20.2, 17.516], [4.391, -5.234, 20.26], [5.891, -9.122, 20.26], [10.393, -9.9, 20.26], [7.392, -13.01, 20.26], [11.893, -13.788, 20.26], [8.892, -16.898, 20.26], [13.393, -17.676, 20.26], [6.392, -6.789, 21.872], [7.892, -10.677, 21.872], [12.393, -11.455, 21.872], [9.392, -14.565, 21.872], [13.894, -15.343, 21.872], [10.893, -18.454, 21.872], [4.891, -13.788, 21.872], [14.394, -13.01, 24.271], [5.391, -11.455, 24.271], [9.892, -12.233, 24.271], [6.892, -15.343, 24.271], [11.393, -16.121, 24.271], [8.392, -8.344, 24.271], [12.893, -20.009, 24.271], [4.391, -5.234, 25.884], [5.891, -9.122, 25.884], [10.393, -9.9, 25.884], [7.392, -13.01, 25.884], [11.893, -13.788, 25.884], [8.892, -16.898, 25.884], [13.393, -17.676, 25.884]]}, "run_times": ["search of a film's placings with PET-MAD (138 atoms): 101 s on 16 vCPUs (AMD EPYC).", "r²SCAN+rVV10 relaxation of a slab, 5 runs (42 to 138 atoms): 78 to 562 s each on 16 vCPUs (AMD EPYC, Intel Xeon).", "r²SCAN+rVV10 levels of a slab (138 atoms): 151 s on 16 vCPUs (Intel Xeon)."]}